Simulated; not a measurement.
{"molecule": "AlMe(OSiMe3)", "what": "The cross section and rate for the ionisation of methyl(trimethylsiloxo)aluminium by electrons, with its polarisability, in the gas", "formula": "C4H12AlOSi", "ligands": {"Me": "methyl", "OSiMe3": "trimethylsiloxo"}, "about": "Each species is calculated as one molecule in vacuum, in its lowest form found. Molecules are chosen to fill series, and some have never been made.", "series": ["The ions of MMe(OSiMe3), in the gas", "The ions of Al(OSiMe3)X, in the gas", "The ions of AlMeX, in the gas"], "method": {"structure": "The lowest form found of the neutral, a doublet, from starts that the learned potential OrbMol-v2 proposed. It was relaxed in ωB97X-D3(BJ), in PySCF.", "cross_section": "The binary-encounter-Bethe (BEB) model of Kim and Rudd (Phys. Rev. A 50, 3954), a formula with no fitted constant, on the binding and kinetic energies of Hartree–Fock orbitals from PySCF 2.15.1. Those are in def2-TZVP. The level with the largest share (97%) of the orbital that ωB97X-D3(BJ)'s ion lacks is moved to ωB97M-V's vertical ionisation energy, as is any that lies above that, and the others keep Hartree–Fock's energies, which are often too deep. The rates depend strongly on those levels, so they're rougher than the peak. It's the total over all the ions that a collision gives, but leaves out excitation followed by autoionisation. Orbitals of like energies are listed together. Atoms beyond Ne have that basis uncontracted, and SBKJC core potentials, after Huo and Kim (Chem. Phys. Lett. 319, 576). Ionisation from those cores is left out.", "on_G₀W₀'s_levels": "The same sum, on ωB97X-D3(BJ)'s orbitals in that basis, with their binding energies from PySCF's G₀W₀ (density-fitted, by analytic continuation), and with no level moved. Each estimates a band of the photoelectron spectrum, without spin–orbit coupling, though beyond about 20 eV a real band often breaks up into satellites. Levels that DFT puts deeper than 40 eV only keep DFT's energies, and are marked so. A level's make-up is Löwdin's, in the free atoms' orbitals. Each spin has levels of its own, which only roughly stand for the ion's multiplets.", "dipole_and_polarisability": "ωB97M-V without its VV10 term, in PySCF, with all electrons in x2c-TZVPPall and diffuse functions. The polarisability is the electronic part alone, from the dipole in small static fields."}, "checks_against_measurements": ["On 13 measured peak cross sections of main-group molecules (etchants, CO2 and halides of Si, Ga, Ge and Sn), BEB on Hartree–Fock's levels is off by a mean of 1.54 Å² (20.6%), and it misses the limits that were set beforehand (20% in values, 50% in their differences, and 85% of those with the right sign). Its mean signed error is -9.8%, and its largest is 3.71 Å². Its differences between related molecules are 38% off, and 10 of the 11 that are clearly not zero have the right sign. On those 13, BEB on G₀W₀'s levels is off by 22.7%, and misses the limits too. On 7 more (alcohols, oxides of nitrogen and C2H2), which are too few to judge, the two are off by 12.5% and 20.6%, or 16.1% and 19.5% with a rough value for SiMe4.", "The rates, and the cross sections away from the peak, aren't checked.", "On 240 measured photoelectron bands up to 20 eV, of 50 small closed-shell molecules with no metal (matched in order), G₀W₀ is off by a mean of 0.24 eV (1.6%) and at most 1.0 eV, which passes the limit of 3% that was set beforehand. On 58 measured first bands of closed shells, many with heavy atoms, G₀W₀ is off by a mean of 0.15 eV (1.3%) and at most 0.5 eV, which passes the limit of 3% that was set beforehand. Radicals' aren't checked.", "On 16 measured polarisabilities (of hydrides, halides, three metallocenes and OsO4), ωB97M-V is off by a mean of 0.31 Å³ (3.6%), which passes the limit of 6% that was set beforehand, as do its trends. It had no case like this one, so this counts as unchecked."], "vertical_ionisation_energy_eV": {"ωB97M-V": 7.07, "PBE0-D3(BJ)": 7.23, "r²SCAN-D4": 7.23, "B2GP-PLYP-D3(BJ)": 7.15, "CCSD(T)": 7.18}, "Hartree–Fock_orbitals_[binding_eV,kinetic_eV,electrons]": [[7.9, 16.9, 1, "moved to the ionisation energy"], [11.3, 33.5, 4], [11.5, 24.4, 1], [12.6, 25.9, 1], [13.7, 42.7, 4], [14.3, 27.0, 3], [14.3, 29.9, 1], [14.7, 25.7, 5], [14.8, 27.8, 3], [15.3, 27.9, 4], [15.6, 25.3, 2], [18.7, 40.7, 2], [24.9, 32.6, 6], [26.0, 29.5, 2], [34.9, 71.7, 2], [304.6, 435.9, 8], [558.4, 794.4, 2]], "BEB_cross_section_Å²": {"8 eV": 0.208, "10 eV": 0.641, "12 eV": 1.16, "15 eV": 2.68, "20 eV": 7.2, "30 eV": 13.4, "50 eV": 18.2, "70 eV": 19.1, "100 eV": 18.4, "200 eV": 14.4, "500 eV": 8.32, "1000 eV": 5.01}, "its_peak": {"eV": 71, "Å²": 19.1}, "BEB_rate_coefficient_for_Maxwellian_electrons_m³_per_s": {"kT = 2 eV": {"value": 8.2e-16, "with_the_methods'_highest_and_lowest_ionisation_energies": [7.5e-16, 8.2e-16]}, "kT = 3 eV": {"value": 4.9e-15, "with_the_methods'_highest_and_lowest_ionisation_energies": [4.6e-15, 4.9e-15]}, "kT = 5 eV": {"value": 2.7e-14, "with_the_methods'_highest_and_lowest_ionisation_energies": [2.7e-14, 2.7e-14]}, "kT = 10 eV": {"value": 1.4e-13, "with_the_methods'_highest_and_lowest_ionisation_energies": [1.3e-13, 1.4e-13]}}, "on_G₀W₀'s_levels": {"G₀W₀_levels_[binding_eV,kinetic_eV,electrons,make-up]": [[7.5, 19.1, 1, "35% Al 3p, 35% Al 3s"], [10.5, 36.5, 4, "58% C 2p"], [11.0, 26.6, 1, "63% C 2p"], [11.7, 28.8, 1, "58% C 2p"], [12.3, 44.1, 4, "55% O 2p, 23% C 2p"], [13.5, 27.3, 2, "58% C 2p, 40% H 1s"], [13.5, 30.2, 2, "52% C 2p, 24% H 1s"], [13.9, 26.6, 8, "57% C 2p, 35% H 1s"], [14.3, 25.8, 4, "53% C 2p, 29% H 1s"], [14.6, 25.1, 2, "55% C 2p, 22% H 1s"], [16.9, 38.5, 2, "54% O 2p"], [22.0, 33.5, 6, "51% C 2s, 38% H 1s"], [22.8, 30.1, 2, "48% C 2s, 33% H 1s"], [29.3, 72.0, 2, "76% O 2s"], [278.7, 435.5, 8, "99% C 1s", "DFT's"], [522.0, 793.8, 2, "100% O 1s", "DFT's"]], "BEB_cross_section_Å²": {"8 eV": 0.0803, "10 eV": 0.438, "12 eV": 1.16, "15 eV": 3.41, "20 eV": 8.52, "30 eV": 15.4, "50 eV": 20.5, "70 eV": 21.2, "100 eV": 20.3, "200 eV": 15.8, "500 eV": 9.07, "1000 eV": 5.45}, "its_peak": {"eV": 68, "Å²": 21.3}, "BEB_rate_coefficient_for_Maxwellian_electrons_m³_per_s": {"kT = 2 eV": 7.5e-16, "kT = 3 eV": 5.2e-15, "kT = 5 eV": 3.1e-14, "kT = 10 eV": 1.6e-13}, "agreement": "Its first level, at 7.54 eV, is 7% above ωB97M-V's vertical ionisation energy. Its peak is 11% above that on Hartree–Fock's levels, and its rate at kT = 3 eV is 7% above theirs."}, "in_ωB97M-V": {"dipole_moment_D": 0.23, "mean_polarisability_Å³": 17.6}, "atoms_in_ωB97X-D3(BJ)_Å": "Al 0.000 0.000 0.000; C 0.819 1.635 -0.724; H 1.898 1.458 -0.883; H 0.722 2.446 0.019; H 0.375 1.970 -1.673; C 1.799 -3.074 2.258; Si 0.753 -1.600 2.738; C 1.556 -0.682 4.153; C -0.955 -2.173 3.238; O 0.638 -0.583 1.454; H 1.909 -3.771 3.105; H 2.807 -2.758 1.946; H 1.342 -3.628 1.423; H 0.958 0.196 4.444; H 1.657 -1.332 5.037; H 2.561 -0.330 3.873; H -1.451 -2.709 2.413; H -1.593 -1.319 3.520; H -0.904 -2.855 4.102", "run_times": ["ωB97X-D3(BJ) relaxations of a neutral species, with its vibrations, and its single points in four functionals and with spin–orbit coupling, and its ions at that structure, its Hartree–Fock orbitals and its dipole in small fields, in PySCF (19 atoms): 1,058 s on 8 vCPUs (AMD EPYC).", "ωB97X-D3(BJ) single points of a neutral and its cation, with the neutral's Hartree–Fock orbitals and G0W0 levels, in PySCF (19 atoms): 168 s on 8 vCPUs (Intel Xeon)."]}